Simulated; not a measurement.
{"formula": "SrMgAuGa2", "space_group": "Imm2", "property": "Bader charges", "method": {"name": "r²SCAN, with Bader's analysis of the density", "program": "our DFT code", "known_error": "In our tests on over 100 crystals, our DFT code's and VASP's mean charges of an element differed by 0.01 e in the median, and by about 0.3 e at most, in perchlorates, where our DFT code's match a calculation with all the electrons."}, "notes": ["Sites are numbered by element in the order of the structure's list, and are given only where an element's atoms differ by 0.05 e or more.", "A Bader charge is not an oxidation state: in a salt it's usually smaller, and in an alloy it also counts how the atoms share the space.", "Our own script averages the atoms' charges, and gives any maximum of the density on a bond between two like atoms of a non-metal or metalloid to those atoms.", "Electrons between the atoms, as in an electride, count as an atom's unless the density has a maximum there.", "The values leave out spin–orbit coupling."], "structure": {"cell": {"a": 4.322, "b": 4.459, "c": 11.459}, "sites": [["Sr", "2a", 0, 0, 0], ["Mg", "2b", 0, 0.5, 0.25], ["Au", "2a", 0, 0, 0.6126], ["Ga", "2a", 0, 0, 0.3865], ["Ga", "2b", 0, 0.5, 0.7527]], "relaxed_in": "r²SCAN", "starting_structure": "a calculated one from the Alexandria database"}, "values": {"mean_charges_e": {"Sr": 1.39, "Mg": 1.49, "Au": -1.63, "Ga": -0.63}, "charges_of_unlike_sites_e": {"Ga1": -0.97, "Ga2": -0.28}, "mean_basin_volumes_Å3": {"Sr": 19.5, "Mg": 7.1, "Au": 33.4, "Ga": 25.2}}, "ground_state": {"method": "r²SCAN", "program": "our DFT code", "energy_above_hull_meV_per_atom": 27, "magnetic_order": "none"}, "run_times": {"this_property": ["Our DFT code, r²SCAN single point with Bader charges (5 atoms, 864 k-points): 35 s on 4 vCPUs (AMD EPYC)."]}}